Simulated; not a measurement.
{"formula": "Ba(OH)I", "space_group": "Pnma", "property": "point defect", "of": {"defect": "interstitial H"}, "method": {"name": "HSE06 supercell at one k-point, with the atoms held where r²SCAN+rVV10 left them after a search in PBEsol, and corrected for its size", "program": "VASP 6.6.1, with our DFT code for the band gap and the permittivities, and pydefect 0.10.1 for the correction", "known_error": "Hydrogen's levels were 0.09 eV from measured ones on average in eight semiconductors, though in wide gaps it came out deep where a shallow state is also seen."}, "notes": ["Charges from +1 to −1 were calculated, in a supercell of 64 atoms whose images lie 12.0 Å apart. There, at one mean-value k-point, away from Γ, VASP relaxed ten defect structures with PBEsol, and then, with r²SCAN+rVV10, the best at each charge that the defect held. A relaxation stops, often at its first step in the second functional, once it is predicted to gain under 4 meV more in the first or 8 meV in the second, and that gain is counted. One that runs out of steps may have up to 50 meV left. The size correction (after Kumagai and Oba) uses a static permittivity of 7.2 to 9.9 by axis.", "Only its likeliest places were calculated, so a lower one may have been missed. Only the nearest neighbours are listed, so longer bonds may be left out.", "The remaining notes are on the crystal's structure and ground state.", "The gap in r²SCAN+rVV10 is typically 20 to 30% too narrow, by our tests.", "With spin–orbit coupling a gap in r²SCAN+rVV10 is usually too narrow, so it needn't be nearer the real one than the gap without."], "caution": "Some of these results are doubtful; see the notes after them.", "structure": {"cell": {"a": 7.981, "b": 4.481, "c": 11.002}, "sites": [["Ba", "4c", 0.1884, 0.25, 0.0813], ["O", "4c", 0.3676, 0.25, 0.4646], ["H", "4c", 0.285, 0.25, 0.4005], ["I", "4c", 0.4695, 0.25, 0.8195]], "relaxed_in": "r²SCAN+rVV10", "starting_structure": "a calculated one from the Materials Project"}, "values": {"host_band_gap_eV": 5.27, "stable_charges": [1, -1], "transition_levels": [{"charges": "+1/-1", "above_valence_band_eV": 3.5, "below_conduction_band_eV": 1.77}]}, "ground_state": {"method": "r²SCAN+rVV10", "program": "our DFT code", "energy_above_hull_meV_per_atom": 0, "magnetic_order": "none"}, "notes_on_the_results": {"notes": ["VASP then ran HSE06 on three of the defect's structures and on the perfect cell, with the atoms held. Those are the states that were stable in r²SCAN or might become so, and the hybrid hasn't tested any other charge. The valence-band top is the perfect cell's highest level, moved by r²SCAN's step from its k-point to the true top, and the gap of 5.3 eV is HSE06's by our DFT code. These values leave out spin–orbit coupling, which narrows the ground state's gap by 0.28 eV.", "As the Fermi level rises through the gap, the defect's charge goes from +1 to −1. (+1/−1) lies 3.50 eV above the valence-band top and 1.77 eV below the conduction-band bottom. It takes more than one electron at once (negative U), and there the charge 0 lies 1.00 eV higher.", "Counting from the valence-band top, the study from r²SCAN+rVV10's energies, in the same gap, has (+1/−1) at 3.41 eV.", "At a charge of +1, it has 2 O at 1.13 to 1.30 Å, and 2 H atoms have moved 0.7 to 0.8 Å towards it. At a charge of −1, it has 1 H at 1.29 Å.", "HSE06 often makes so wide a gap too narrow, by a few tenths of an eV or, in the widest, by over 2 eV, so levels may lie further from one edge or both than is given, and one just inside the true gap may be missed."]}, "run_times": {"this_property": ["Our DFT code, r²SCAN single point, 2 runs (16 atoms): 10 s (30 k-points) and 23 s (108 k-points) on 4 vCPUs (AMD EPYC).", "Our DFT code, r²SCAN single point with band energies (16 atoms, 30 k-points, bands at 66 k-points): 23 s on 16 vCPUs (Intel Xeon).", "Our DFT code, r²SCAN single point with band energies, 2 runs (16 atoms, 30 k-points): 13 s (bands at 6 k-points) and 14 s (bands at 9 k-points) on 4 vCPUs (AMD EPYC).", "Our DFT code, HSE06 single point with band energies (16 atoms, 20 k-points, bands at 2 k-points): 66 s on 16 vCPUs (AMD EPYC).", "Our DFT code, r²SCAN single point with band energies (16 atoms, 72 k-points, bands at 4 k-points): 18 s on 4 vCPUs (Intel Xeon).", "Our DFT code, r²SCAN DFPT Γ-point phonons, permittivity and Born charges with their ground state (16 atoms, 30 k-points, further k-points of its own for the field's response): 44 s on 16 vCPUs (AMD EPYC).", "pydefect, finite-size charge corrections, 14 runs: 2 to 3 s each on 4 vCPUs, summing to 39 s.", "Its runs, timed or not, include those on the perfect crystal, and the semilocal search for the defect's structures."]}}